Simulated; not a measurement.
{"property": "adsorption energy", "adsorbate": "H2S", "adsorbate_name": "hydrogen sulfide", "adsorbate_formula": "H2S", "surface": "a free monolayer of MoSe₂", "series": ["Adsorption of the hydrides of Si, P, S and Cl on a free monolayer of MoSe₂, changing the element", "Adsorption of H2S on layered materials, changing the material"], "definition": "The energy of the slab with one adsorbate, less those of the relaxed clean slab and the free adsorbate, so that a negative one means binding. It has no zero-point, thermal or spin–orbit term.", "method": "Plane-wave PAW DFT, with a dipole correction and Gaussian smearing of 0.01 eV, extrapolated to none. r²SCAN+rVV10 relaxed the slabs at a cutoff of 570 eV with a shifted 2×2 mesh. rev-vdW-DF2, RPBE-D3, HSE06-D3 and ωB97M-V are self-consistent single points on those structures, at 510 eV (570 for ωB97M-V). D3 is the dftd3 library's, with zero damping for RPBE and Becke–Johnson damping for HSE06. The free adsorbate is in a box, at Γ. The DFT code's cutoffs are the middle of a smooth edge, and its single points have its search for lower electronic states. The slab's runs have no spin, and that with the adsorbate was tested for a magnetic state.", "slab": "The sheet has the bulk crystal's lattice, and one atom is held so that it can't drift. Its cell has 32 Se and 16 Mo, and one adsorbate on one side, which is 0.66 per nm².", "search": "The learned potential PET-MAD with D3 proposed poses from 80 starts and 24 further moves. DFT took a few steps in 10 trials, and went on to relax 4. The search was for the whole molecule, and didn't look for its reactions, whose products may lie much lower. Starts were put in contact, so a barrier may lie between the gas and a structure here.", "known_errors": "Against 9 measured energies of hydrocarbons, N₂ and CO on graphite or graphene, r²SCAN+rVV10 passed our check. It missed them by 0.01 eV on average (3% of their mean), and changes between like cases by 0.02 eV (7%). The other methods' errors in the energies were 6% in rev-vdW-DF2 and 6% in RPBE-D3. None of those adsorbates had S, so this case counts as unchecked. In 76 adsorptions of molecules on silicon and, less often, its oxide and nitride, mostly weak ones, the mean differences from our values corrected to CCSD(T) were 8% (0.05 eV) for r²SCAN+rVV10, 10% for rev-vdW-DF2, 12% for ωB97M-V, 15% for RPBE-D3 and 17% for HSE06-D3. In 70 random cases, two searches that were at least as thorough as this one differed by over 0.05 eV in five (by up to 1.2 eV, or about 50%), and in a sixth only one of them found a minimum with the molecule whole. So a lower structure is missed in a few per cent or more. In 25 cases, 1.3 to 2 times the area moved the energy by 0.02 eV on average (1%), and 0.19 at most. In 27 cases on nine crystalline faces, a slab half as thick again moved it by 0.01 eV on average (1%) and 0.08 at most, but on rutile TiO₂(110) the thickness moved it by up to 0.3 eV (12%).", "adsorption_energy_eV": {"r²SCAN+rVV10": -0.16, "rev-vdW-DF2": -0.16, "RPBE-D3": -0.19, "HSE06-D3": -0.26, "ωB97M-V": -0.19}, "agreement": "The 5 functionals agree on the sign. They span 0.10 eV, or 62% of r²SCAN+rVV10's value.", "in_r²SCAN+rVV10": {"geometry": {"about": "A bond here is a distance within 0.4 Å of the sum of two covalent radii, or 0.3 Å with H.", "binding": "No atom of it is within bonding distance of the surface, and it has no ordinary hydrogen bond.", "pair_that_comes_nearest_to_a_bond_ang": {"adsorbate S to surface Se": 3.59}, "height_of_its_lowest_S_over_the_outermost_Se_ang": 3.35, "its_most_changed_bonds_free_and_adsorbed_ang": {"S–H": [[1.341, 1.344], [1.341, 1.343]]}, "largest_move_in_the_slab_but_for_H_ang": {"Se": 0.01}, "shortest_distance_to_its_periodic_images_ang": 12.2}, "parts_of_the_energy_eV": {"straining_the_slab": 0.0, "straining_the_adsorbate": 0.0, "joining_the_two_in_those_shapes": -0.16}, "rVV10's_term_within_the_whole_eV": -0.11, "bader_charges_e": {"net_on_the_adsorbate's_atoms": -0.01}, "dipole_of_the_free_adsorbate_debye": 1.01, "shift_of_the_vacuum_level_on_adsorption_eV": -0.04, "vibrations": {"about": "Harmonic and unscaled. The slab is fixed. Modes against the surface are rough, and those under 100 cm⁻¹ aren't listed.", "free_per_cm": [2717, 2702, 1202], "adsorbed_per_cm": [2693, 2670, 1196, 157, 119], "change_of_zero_point_energy_on_adsorption_eV": 0.03}, "structure": {"about": "In Å, from the slab's nearest atom, with z along the outward normal.", "cell_ang": [[13.222, 0.0, 0.0], [-6.611, 11.45, 0.0], [0.0, 0.0, 20.0]], "adsorbate": ["S -0.46 -2.48 3.36", "H -0.21 -1.41 2.58", "H 0.35 -2.02 4.33"], "nearest_atoms_of_the_slab": ["Se 0.00 0.00 0.00", "Se -1.66 -2.87 0.00", "Se 1.66 -2.86 0.00", "Mo 0.00 -1.91 -1.65", "Se -3.31 0.00 0.00", "Se 3.31 0.00 0.00", "Se 0.00 -5.72 0.00", "Mo -1.65 0.95 -1.65", "Se -1.65 2.86 0.00", "Mo 1.65 0.95 -1.65"]}}, "orbital_levels_from_the_vacuum_eV": {"about": "A thin slab's edges differ from a thick crystal's, and may be those of either face. An empty level within 1.2 eV of the vacuum is left out.", "r²SCAN+rVV10": {"clean_slab_over_the_whole_zone": {"highest_filled": -5.58, "lowest_empty": -4.02}, "free_adsorbate": {"highest_filled": -6.54}, "with_the_adsorbate_on_the_mesh": {"highest_filled": -5.59, "lowest_empty": -3.93, "shares_of_those_on_the_adsorbate": [0.0, 0.0]}}, "HSE06": {"clean_slab_over_the_whole_zone": {"highest_filled": -5.73, "lowest_empty": -3.82}, "free_adsorbate": {"highest_filled": -7.17}, "with_the_adsorbate_on_the_mesh": {"highest_filled": -5.75, "lowest_empty": -3.74, "shares_of_those_on_the_adsorbate": [0.0, 0.0]}}}, "runs_below": "They are those on the slab with its adsorbate, and any that ran out of memory. The references' had like inputs, and are left out with their warnings. The first steps were stopped after six on purpose, which the DFT code can call a failure.", "run_times": ["search for poses with the learned potential PET-MAD-S 1.6.0 and D3 (51 atoms): 312 s on 16 vCPUs (AMD EPYC).", "r²SCAN+rVV10 first steps from several poses in the DFT code, 3 runs (51 atoms): 301 to 746 s each on 8 vCPUs (AMD EPYC).", "r²SCAN+rVV10 relaxation, 4 runs (51 atoms): 59 to 80 s each on 8 vCPUs (AMD EPYC).", "r²SCAN+rVV10 forces at displaced structures, for vibrations, in the DFT code (51 atoms): 1,039 s on 8 vCPUs (AMD EPYC).", "r²SCAN+rVV10 single point, 2 runs (51 atoms): 735 to 974 s each on 8 vCPUs (AMD EPYC).", "rev-vdW-DF2 and RPBE single points (51 atoms): 45 s on 8 vCPUs (AMD EPYC).", "HSE06 single point (51 atoms): 19 s on one H200.", "ωB97M-V single point (51 atoms): 50 s on one H200."]}